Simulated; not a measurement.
{"formula": "YNbO4", "space_group": "C2/c", "property": "point defect", "of": {"defect": "W on Nb's site"}, "method": {"name": "r²SCAN supercell at one k-point, searched from several starting structures in PBEsol, relaxed in VASP, given its energies by single points in our DFT code, corrected for its size, and set against HSE06's band edges", "program": "VASP 6.6.1 for the supercells' structures, with our DFT code for their energies, our DFT code for the band edges and the permittivity, and pydefect 0.10.1 for the correction", "known_error": "Twenty donors' levels were 0.15 eV from measured ones on average, but the seven deeper than 0.1 eV were 0.4 off and the worst 1.4; formation energies were 0.5 eV off for Schottky and Frenkel pairs, nearly all in halides, and a like calculation of neutral oxygen vacancies was 0.8 eV off. All those tests but the oxygen vacancies' had VASP's energies for the supercells, and not our DFT code's. The cells weren't relaxed again in our DFT code, which would usually change the energies only slightly. A capture's relaxation and emission peak are more sensitive to that."}, "notes": ["Charges from +1 to −1 were calculated, in a supercell of 60 atoms whose images lie 9.8 Å apart. There, at one mean-value k-point, away from Γ, VASP relaxed nine defect structures with PBEsol, and then, with r²SCAN, the best at each charge that the defect held. A relaxation stops, often at its first step in the second functional, once it is predicted to gain under 4 meV more in the first or 8 meV in the second, and that gain is counted. One that runs out of steps may have up to 50 meV left. The size correction (after Kumagai and Oba) uses a static permittivity of 13 to 30 by axis.", "Where W has a partly filled d or f shell, its levels are less sure, since r²SCAN misplaces such a shell.", "The remaining notes are on the crystal's structure and ground state.", "In a wide-gap oxide of Ti, V, Nb, Ta, Mo or W, the gap in r²SCAN is typically 0 to 15% below the measured edge of absorption, by our tests."], "structure": {"cell": {"a": 7.084, "b": 10.985, "c": 5.093, "beta": 131.81}, "sites": [["Y", "4e", 0, 0.1285, 0.25], ["Nb", "4e", 0, 0.6081, 0.25], ["O", "8f", 0.1604, 0.2896, 0.6617], ["O", "8f", 0.2469, 0.4675, 0.2017]], "relaxed_in": "r²SCAN", "starting_structure": "a measured one from the Crystallography Open Database"}, "values": {"host_band_gap_eV": 5.24, "stable_charges": [1, 0, -1], "transition_levels": [{"charges": "+1/0", "above_valence_band_eV": 4.09, "below_conduction_band_eV": 1.15}, {"charges": "0/-1", "above_valence_band_eV": 4.76, "below_conduction_band_eV": 0.48}], "formation_energy_with_fermi_level_at_valence_band_top_eV": {"+1": -3.65, "0": 0.44, "-1": 5.2}, "formation_energy_with_fermi_level_in_mid_gap_eV": -1.04, "growth_for_these_energies": {"favours_the_defect": "most", "chemical_potentials_from_elements_at_0_K_eV": {"W": 0.0, "Nb": -2.68}, "in_equilibrium_with": ["solid WO₂ from the Materials Project", "solid Y₂WO₆ from the Materials Project"]}, "unpaired_electrons": {"+1": 0, "0": 1, "-1": 2}, "capture_of_a_carrier": {"charge_before": 0, "captures": "hole", "zero_phonon_line_eV": 4.09, "relaxation_energy_eV": null, "mean_phonon_energy_meV": null, "huang_rhys_factor": null, "classical_barrier_to_nonradiative_capture_eV": null, "emission_peak_if_radiative_eV": null, "emission_width_at_300_K_eV": null}}, "ground_state": {"method": "r²SCAN", "program": "our DFT code", "energy_above_hull_meV_per_atom": 0, "magnetic_order": "none"}, "notes_on_the_results": {"notes": ["Aligned by the mean electrostatic potential, HSE06's valence-band top lies 0.71 eV below r²SCAN's, and its conduction-band bottom 0.43 eV above r²SCAN's, whose gap is 4.10 eV with the supercell's settings. Unless it is said below, a deep level stays put while those edges move, so its depth changes by that edge's shift.", "The formation energies and levels are from single points in our DFT code with r²SCAN, at the same k-point, on the structures that VASP relaxed: the perfect cell's and the defect's at charges of +1, 0 and −1. The elements' energies are our DFT code's too, as the chemical potentials are. The structures, the spins, the orbitals that decide which states count and the relaxation that follows a capture are VASP's. So are r²SCAN's own gap and band edges above, and the energy by which the perfect crystal traps a carrier, which therefore compares only roughly with the energies here.", "At a charge of +1, it has 4 O at 1.80 to 1.85 Å, where Nb had 4 O at 1.85 to 1.92 Å. At a charge of 0, with one unpaired electron and 82% of the atoms' spin on one W, it has 4 O at 1.88 Å, where Nb had 4 O at 1.85 to 1.92 Å. At a charge of −1, with two unpaired electrons and 78% of the atoms' spin on one W, it has 6 O at 1.95 to 2.36 Å, where Nb had 6 O at 1.85 to 2.47 Å.", "At a charge of 0 the defect can capture a hole from the valence-band top, which frees 4.09 eV. The energy that the atoms then give to phonons is too sensitive to the small forces that were left on the initial structure, so it isn't given, and nor is what follows from it. Any error in HSE06's gap passes into these energies. The hole is taken from its band's edge, though by this method it first traps itself in this crystal, by 0.35 eV, which would lower the zero-phonon line by as much.", "O₂ is taken as no richer than at 1000 K and 1 bar, and all else is at 0 K. With the Fermi level less than 3.65 eV above the valence-band top, or less than 0.04 eV below the conduction-band bottom, its energy is below zero, so it would form until it had pushed the Fermi level back.", "By this method, the last electron at a charge of −1 is bound hardly more deeply, if at all, than one that traps itself in the perfect crystal, which gains 0.65 eV with its self-interaction avoided. So it may belong or pass to the host, and that charge may not be stable. Each charge's spin was chosen in PBEsol, at a k-point that splits degenerate levels, so a higher one may be the true one. Only the nearest neighbours are listed, so longer bonds may be left out. In such a compound of Nb, HSE06's gap may be too wide as well as too narrow, and the levels' depths err with it. The edges' error also passes into the formation energies of charged states, and of those with a shallow or localised carrier."]}, "run_times": {"this_property": ["Our DFT code, r²SCAN single point, 5 runs: from 4 s (12 atoms, 75 k-points) to 2.9 min (60 atoms, 1 k-point, spin-polarised) on 4 vCPUs (Intel Xeon), summing to 6.8 min.", "Our DFT code, HSE06 single point with band energies (12 atoms, 45 k-points, bands at 6 k-points): 35 s on 16 vCPUs (Intel Xeon).", "Our DFT code, r²SCAN single point with band energies (12 atoms, 128 k-points, bands at 4 k-points): 9 s on 4 vCPUs (Intel Xeon).", "Our DFT code, r²SCAN DFPT Γ-point phonons, permittivity and Born charges with their ground state (12 atoms, 75 k-points): 2.4 min on 16 vCPUs (Intel Xeon).", "pydefect, finite-size charge corrections, 11 runs: 2 s each on 4 vCPUs (AMD EPYC), summing to 22 s.", "Its runs, timed or not, include those on the perfect crystal, and any on an element, but not those behind its hull of competing phases."]}}